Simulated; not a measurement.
{"formula": "Cu2S", "space_group": "P2_1", "property": "band gap", "method": {"name": "HSE06, without phonons or spin–orbit coupling, but for the values that name the coupling", "program": "dft", "known_error": "In our tests on 80 compounds of Cu or Ag, HSE06 missed the measured gap by 0.35 eV on average, and was usually too narrow."}, "notes": ["HSE06's band edges were sought on its k-mesh, at points where the ground state's bands lie at or near their edges, and where its own levels pointed to a narrower gap. So a place that symmetry doesn't fix is usually taken from those bands, and is only rough.", "The change that spin–orbit coupling makes to the gap is from HSE06 made self-consistent with it.", "Coordinates of k are in the reciprocal axes of the conventional cell.", "The remaining notes are on the crystal's structure and ground state.", "r²SCAN puts Cu's and Ag's filled d levels too high, so such a compound's gap is typically 0.6 to 1.1 eV too narrow, and can close."], "caution": "The crystal's structure or ground state is in some doubt; see the notes after the results.", "structure": {"cell": {"a": 3.968, "b": 5.069, "c": 4.957, "beta": 100.2}, "sites": [["Cu", "2a", 0.0132, 0, 0.4613], ["Cu", "2a", 0.1097, 0.8574, 0.9832], ["S", "2a", 0.3111, 0.2188, 0.7975]], "relaxed_in": "r²SCAN", "starting_structure": "a calculated one from the Alexandria database"}, "values": {"band_gap_eV": 0.69, "gap_type": "indirect", "valence_top_at": "near k = (0.33, 0, −0.01)", "conduction_bottom_at": "Γ", "least_direct_gap_eV": 0.78, "least_direct_gap_at": "Γ", "band_gap_with_spin_orbit_eV": 0.65, "least_direct_gap_with_spin_orbit_eV": 0.77}, "measured": ["Measured on Cu2S (P21/c): band gap 1.2 eV (p-type).", "Measured on Cu2S (chalcocite, orthorhombic): band gap 1.2 eV (direct).", "Measured on Cu2S (monoclinic low chalcocite, P21/c): smallest direct gap 1.47 eV (nanostructure, film, UV-visible reflectance).", "Measured on Cu2S (γ (chalcocite), P21/c): smallest direct gap 1.83 eV (film, 300 K, transmission and reflection).", "Measured on Cu2S (γ (chalcocite), P21/c): smallest direct gap 1.7 eV (film, 300 K, transmission and reflection)."], "ground_state": {"method": "r²SCAN", "program": "dft", "energy_above_hull_meV_per_atom": 34, "band_gap_eV": 0.0, "magnetic_order": "none"}, "notes_on_the_results": {"notes": ["The structure was relaxed as a metal's, since r²SCAN leaves it no gap.", "The remaining notes are on the crystal's structure and ground state.", "Another structure of this formula, one from the Materials Project in space group P2_1/c, lies 15 meV per atom below the crystal.", "Another structure of this formula, one from the Materials Project in space group P4_32_12, lies 9 meV per atom below the crystal."]}, "run_times": {"this_property": ["HSE06 single point with band energies, 2 runs (6 atoms, 160 k-points): 17 s (bands at 5 k-points) and 19 s (bands at 7 k-points) on 16 vCPUs (AMD EPYC).", "HSE06 single point (6 atoms, 160 k-points): 15 s on 16 vCPUs (AMD EPYC).", "r²SCAN+SOC single point with band energies (6 atoms, 280 k-points, with a search for the band edges over many further k-points): 17 s on 16 vCPUs (AMD EPYC).", "HSE06+SOC single point with band energies, 2 runs (6 atoms, 160 k-points): 81 s (bands at 2 k-points) and 2.7 min (bands at 5 k-points) on 16 vCPUs (AMD EPYC).", "Together these used 83 vCPU-minutes."]}}